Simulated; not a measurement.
{"formula": "PtPb", "space_group": "P6_3/mmc", "property": "surface energy and work function", "of": {"face": "(1 0 -1 1)", "termination": "half a plane of Pt, with Pb at 1.29 Å beneath it as cut"}, "method": {"name": "r²SCAN on a slab", "program": "dft", "known_error": "In our r²SCAN tests, work functions were 0.2 eV too low on average and up to 0.7 (37 faces of 16 crystals), and five elements' mean surface energies within 21% of measurement; compounds' are untested."}, "notes": ["The surface stress is rough: in our test on one face of a metal, it went from 0.8 to 1.9 N/m with the mesh and the thickness.", "The cut leaves half of one plane on each side, and a face that ends in a whole plane can have very different values.", "The cut breaks 17.4 Pt–Pb (2.85 Å) and 3.5 Pt–Pt (2.76 Å) bonds per nm², for the two new faces together.", "The slab is bare and stoichiometric. A learned potential (PET-OMat) chose its cut and starting positions, from which r²SCAN relaxed it. A reconstruction may have been missed, and no other thickness was tried.", "The values leave out spin–orbit coupling."], "caution": "The crystal's structure or ground state is in some doubt; see the notes after the results.", "structure": {"cell": {"a": 4.32, "c": 5.522}, "sites": [["Pt", "2a", 0, 0, 0], ["Pb", "2c", "1/3", "2/3", 0.25]], "relaxed_in": "r²SCAN", "starting_structure": "a calculated one from the Materials Project", "slab": {"atoms": 40, "thickness_A": 15.5, "surface_cell": {"a": 7.01, "b": 8.64, "gamma": 107.9}}}, "values": {"surface_energy_J_per_m2": 0.91, "work_function_eV": 4.39, "tensile_surface_stress_averaged_over_directions_N_per_m": 0.2, "outer_atoms_move_out_from_slab_middle_A": {"Pt": -0.52}}, "ground_state": {"method": "r²SCAN", "program": "dft", "energy_above_hull_meV_per_atom": 0, "magnetic_order": "none"}, "notes_on_the_results": {"notes": ["Another cut of this face gives 0.96 J/m², as the mean of its two sides.", "The remaining notes are on the crystal's structure and ground state.", "Learned potentials relaxed some other structures of this formula and put them higher, and DFT didn't calculate them, so one may still be lower."]}, "run_times": {"this_property": ["The learned potential PET-OMat, first guess at the structure, which DFT may not use (4 atoms): 10 s on 4 vCPUs (AMD EPYC).", "The learned potential PET-OMat, screening and relaxations of candidate slabs, 3 runs (at most 112 atoms): from 30 s (1 face) to 1.8 min (13 faces) on 16 vCPUs (AMD EPYC), summing to 3.0 min.", "r²SCAN relaxation in a fixed cell (16 atoms, 63 k-points, cell with vacuum, 4 steps): 88 s on 4 vCPUs (Intel Xeon Platinum 8259CL).", "r²SCAN single point (16 atoms, 130 k-points, cell with vacuum): 20 s on 16 vCPUs (Intel Xeon).", "r²SCAN single point (4 atoms, 2,340 k-points): 31 s on 4 vCPUs (AMD EPYC 9R45).", "r²SCAN relaxation in a fixed cell, 4 runs (cell with vacuum): from 8 s (12 atoms, 81 k-points, 5 steps) to 87 s (40 atoms, 30 k-points, 5 steps) on 16 vCPUs (AMD EPYC), summing to 3.7 min.", "r²SCAN single point, 3 runs: from 13 s (4 atoms, 2,028 k-points) to 73 s (4 atoms, 2,184 k-points) on 4 vCPUs (AMD EPYC), summing to 2.0 min.", "r²SCAN single point, 5 runs: from 15 s (8 atoms, 1,248 k-points) to 79 s (40 atoms, 56 k-points, cell with vacuum) on 16 vCPUs (AMD EPYC), summing to 3.9 min.", "Together these used 3.2 vCPU-hours.", "These runs were for 5 cuts of its faces together."]}}